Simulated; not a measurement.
{"pair": "Ni–Cu", "atomic_numbers": [28, 29], "series": ["Short-range repulsion between Ni and another atom", "Short-range repulsion between Cu and another atom"], "about": "The energy of two neutral atoms as they're pushed together, over that of the separate atoms in the same method. It sets how an ion scatters and slows in plasma etching, sputtering and implantation. Each value is that of the lowest electronic state found with the nuclei at rest. A real collision can be too fast to stay in that state, and can eject electrons, and in a solid the neighbours change the last few eV.", "method": "All-electron calculations in PySCF, spin-unrestricted, with scalar relativity (spin-free X2C), Gaussian nuclei, density fitting and no spin–orbit coupling. The basis is Dyall's uncontracted all-electron triple-zeta one, to which we added even-tempered diffuse functions, and d and f functions in its gaps. It has no counterpoise correction. Of the functionals, r²SCAN is the main one, and only ωB97M-V has a term for dispersion.", "search": "At each distance r²SCAN searched the spins and the numbers of filled σ, π, δ and φ orbitals, in the like double-zeta basis, with real orbitals and the symmetry C2v. It moved one electron at a time, tried the neighbouring distances' configurations and orbitals, and tried opposite spins on the two atoms. The other methods ranked up to twelve of its configurations within 2 eV of its lowest, in that basis. Its own lowest few and each of theirs were then run in the triple-zeta basis, where each method gives its lowest. They all start from r²SCAN's orbitals, so they can miss a state that it puts higher or lacks, as where Hartree–Fock would part the two spins further, or slide into another of the same symmetry. No solution's stability was tested, so one may be a saddle point, and too high. For each free atom, up to eight within 2 eV were run in every method. A d-block atom was also run from every high-spin filling of its s and d orbitals, and of their hybrids. Under about 100 eV, Hartree–Fock then made a like search of its own for the pair, and gives the lower of its two results. MP2 and CCSD(T) weren't run on that search's states.", "correlated_methods": "CCSD(T) is unrestricted MP2 in the triple-zeta basis, plus the difference between CCSD(T) and MP2 in the double-zeta one, without its highest empty orbitals. For the pair it's the lowest over the configurations that are lowest in r²SCAN, ωB97M-V or MP2. A run with an amplitude over 0.6 has broken down, and isn't counted, for the pair or for an atom. CCSD(T) also needs the same Hartree–Fock determinant in both bases. So under 100 eV it isn't given where a jump in the difference between their MP2 correlation energies suggests otherwise, as at about 0.2% of points. MP2 and CCSD(T) correlate the outer 21 of the 57 electrons, and are given only at distances where a gap still lies between those and the rest. In MP2 tests of four heavy pairs that freeze shallow shells, that raised the repulsion by up to 4% at 20 to 110 eV, and by up to 16% at a few eV.", "formulas": "ZBL, Kr–C and Molière aren't calculations of this pair. They're the general screened Coulomb formulas that simulators of sputtering and implantation use, with the last two on Firsov's screening length, as in SDTrimSP's manual (Mutzke et al., report IPP 2019-02).", "numerical_checks": "A sample of 89 pairs was searched again, about twice as widely. Atoms with open d shells are the hardest to search, and there is one such atom in 39 of those pairs, and two in 14. Of the sample's 1845 distances, the second search was over 0.05 eV lower at 5 (at worst by 0.08 eV, for Mg–La at 2.2 Å, or 4% of its energy of 2.11 eV), and the first at 4 (at worst by 0.12 eV, for Br–Zr at 2 Å, or 7.1% of its energy of -1.67 eV). At 24 test geometries of 12 pairs, a much finer grid, exact integrals on the same density, and dropping fewer nearly dependent functions each moved r²SCAN's repulsion by at most 0.004 eV, and at most 0.7%.", "lab_check": "This sort of pair hasn't been checked against measurements, which we have only for pairs of noble gases. Pairs of noble gases missed our check against 26 curves of 14 pairs, which were fitted to the scattering of fast beams between 1954 and 1974, and mostly come from one review (Leonas, Sov. Phys. Usp. 15, 266 (1973)). At the middles of those curves, from 0.4 to 78 eV, r²SCAN's closest approach is off by a mean 5.4% (the mark was 5%, the signed mean is +3.7% and the worst 13%), CCSD(T)'s by 5.4% and the ZBL formula's by 9.7%. In its changes between pairs, of a mean 0.61 Å, r²SCAN is off by 21% (the mark was a third), with the right sign in 219 of the 222 over 0.1 Å.", "doubts": ["Some of these results are doubtful; see the notes after them."], "free_atoms_in_r²SCAN": {"Ni": {"spin": 2, "highest_filled_level_eV": -5.01}, "Cu": {"spin": 1, "highest_filled_level_eV": -4.91}}, "energies_eV": [{"distance_Å": 0.25, "r²SCAN": 8545.8, "LDA": 8527.2, "PBE0": 8541.1, "ωB97M-V": 8545.7, "Hartree–Fock": 8549.0, "ZBL": 8723.4, "Kr–C": 8726.2, "Molière": 8685.7}, {"distance_Å": 0.3, "r²SCAN": 5534.1, "LDA": 5519.2, "PBE0": 5530.5, "ωB97M-V": 5534.4, "Hartree–Fock": 5536.1, "ZBL": 5676.0, "Kr–C": 5730.5, "Molière": 5891.0}, {"distance_Å": 0.35, "r²SCAN": 3791.0, "LDA": 3779.8, "PBE0": 3788.6, "ωB97M-V": 3792.0, "Hartree–Fock": 3792.6, "ZBL": 3853.5, "Kr–C": 3917.6, "Molière": 4182.2}, {"distance_Å": 0.4, "r²SCAN": 2574.4, "LDA": 2566.1, "PBE0": 2572.1, "ωB97M-V": 2575.0, "Hartree–Fock": 2572.9, "ZBL": 2704.5, "Kr–C": 2761.5, "Molière": 3066.9}, {"distance_Å": 0.45, "r²SCAN": 1758.9, "LDA": 1753.0, "PBE0": 1757.3, "ωB97M-V": 1759.6, "Hartree–Fock": 1755.8, "ZBL": 1949.5, "Kr–C": 1994.8, "Molière": 2302.4}, {"distance_Å": 0.5, "r²SCAN": 1232.4, "LDA": 1228.2, "PBE0": 1231.3, "ωB97M-V": 1233.3, "Hartree–Fock": 1229.0, "ZBL": 1436.5, "Kr–C": 1470.5, "Molière": 1758.9}, {"distance_Å": 0.6, "r²SCAN": 653.7, "LDA": 651.4, "PBE0": 653.3, "ωB97M-V": 654.8, "Hartree–Fock": 651.5, "ZBL": 821.2, "Kr–C": 839.3, "Molière": 1065.0}, {"distance_Å": 0.7, "r²SCAN": 379.8, "LDA": 378.2, "PBE0": 379.9, "ωB97M-V": 381.1, "Hartree–Fock": 380.1, "ZBL": 494.6, "Kr–C": 504.2, "Molière": 666.8}, {"distance_Å": 0.8, "r²SCAN": 228.4, "LDA": 227.1, "PBE0": 229.1, "ωB97M-V": 230.2, "Hartree–Fock": 230.8, "MP2": 230.7, "CCSD(T)": 230.3, "ZBL": 309.6, "Kr–C": 314.9, "Molière": 427.1}, {"distance_Å": 0.9, "r²SCAN": 137.2, "LDA": 135.5, "PBE0": 137.9, "ωB97M-V": 138.7, "Hartree–Fock": 140.7, "MP2": 138.8, "CCSD(T)": 138.8, "ZBL": 199.7, "Kr–C": 202.6, "Molière": 278.2}, {"distance_Å": 1.0, "r²SCAN": 81.8, "LDA": 79.98, "PBE0": 82.72, "ωB97M-V": 83.24, "Hartree–Fock": 87.06, "MP2": 83.13, "CCSD(T)": 83.16, "ZBL": 132.0, "Kr–C": 133.3, "Molière": 183.5}, {"distance_Å": 1.1, "r²SCAN": 48.77, "LDA": 47.05, "PBE0": 49.87, "ωB97M-V": 50.24, "Hartree–Fock": 54.63, "MP2": 49.88, "CCSD(T)": 50.1, "ZBL": 89.05, "Kr–C": 89.29, "Molière": 122.3}, {"distance_Å": 1.2, "r²SCAN": 29.15, "LDA": 27.41, "PBE0": 30.39, "ωB97M-V": 30.77, "Hartree–Fock": 35.28, "MP2": 29.75, "CCSD(T)": 30.58, "ZBL": 61.19, "Kr–C": 60.62, "Molière": 82.17}, {"distance_Å": 1.3, "r²SCAN": 17.09, "LDA": 15.41, "PBE0": 18.12, "ωB97M-V": 18.52, "Hartree–Fock": 22.95, "MP2": 18.16, "CCSD(T)": 18.18, "ZBL": 42.74, "Kr–C": 41.61, "Molière": 55.61}, {"distance_Å": 1.4, "r²SCAN": 9.611, "LDA": 8.043, "PBE0": 10.52, "ωB97M-V": 10.86, "Hartree–Fock": 15.25, "MP2": 10.64, "CCSD(T)": 10.57, "ZBL": 30.31, "Kr–C": 28.8, "Molière": 37.85}, {"distance_Å": 1.5, "r²SCAN": 4.977, "LDA": 3.515, "PBE0": 5.789, "ωB97M-V": 6.065, "Hartree–Fock": 10.21, "MP2": 5.92, "CCSD(T)": 5.861, "ZBL": 21.79, "Kr–C": 20.07, "Molière": 25.9}, {"distance_Å": 1.6, "r²SCAN": 2.096, "LDA": 0.732, "PBE0": 2.811, "ωB97M-V": 3.028, "Hartree–Fock": 6.847, "MP2": 2.892, "CCSD(T)": 2.9, "ZBL": 15.86, "Kr–C": 14.07, "Molière": 17.8}, {"distance_Å": 1.8, "r²SCAN": -0.769, "LDA": -1.953, "PBE0": -0.265, "ωB97M-V": -0.176, "Hartree–Fock": 3.079, "MP2": -0.463, "CCSD(T)": -0.169, "ZBL": 8.701, "Kr–C": 7.013, "Molière": 8.503}, {"distance_Å": 2.0, "r²SCAN": -1.837, "LDA": -2.768, "PBE0": -1.547, "ωB97M-V": -1.525, "Hartree–Fock": 1.356, "MP2": -1.731, "CCSD(T)": -1.44, "ZBL": 4.962, "Kr–C": 3.544, "Molière": 4.113}], "closest_approach": {"about": "The turning point of a head-on collision with that energy in the centre-of-mass frame, by interpolating each method's energies.", "values": [{"energy_eV": 1, "distance_Å": {"r²SCAN": 1.656, "LDA": 1.587, "PBE0": 1.695, "ωB97M-V": 1.705, "MP2": 1.69, "CCSD(T)": 1.701, "ZBL": 2.635, "Kr–C": 2.379, "Molière": 2.397}, "formulas'_errors_in_%_of_r²SCAN's_distance": {"ZBL": 59.1, "Kr–C": 43.7, "Molière": 44.8}, "of_the_methods_but_Hartree–Fock": {"spread_in_%_of_r²SCAN's_distance": 7.1, "against_ZBL": "all stop the atoms closer together"}}, {"energy_eV": 3, "distance_Å": {"r²SCAN": 1.563, "LDA": 1.515, "PBE0": 1.592, "ωB97M-V": 1.601, "Hartree–Fock": 1.806, "MP2": 1.596, "CCSD(T)": 1.596, "ZBL": 2.19, "Kr–C": 2.049, "Molière": 2.088}, "formulas'_errors_in_%_of_r²SCAN's_distance": {"ZBL": 40.1, "Kr–C": 31.1, "Molière": 33.6}, "of_the_methods_but_Hartree–Fock": {"spread_in_%_of_r²SCAN's_distance": 5.5, "against_ZBL": "all stop the atoms closer together"}}, {"energy_eV": 10, "distance_Å": {"r²SCAN": 1.393, "LDA": 1.368, "PBE0": 1.409, "ωB97M-V": 1.415, "Hartree–Fock": 1.505, "MP2": 1.411, "CCSD(T)": 1.41, "ZBL": 1.752, "Kr–C": 1.698, "Molière": 1.756}, "formulas'_errors_in_%_of_r²SCAN's_distance": {"ZBL": 25.8, "Kr–C": 21.8, "Molière": 26.0}, "of_the_methods_but_Hartree–Fock": {"spread_in_%_of_r²SCAN's_distance": 3.3, "against_ZBL": "all stop the atoms closer together"}}, {"energy_eV": 30, "distance_Å": {"r²SCAN": 1.195, "LDA": 1.184, "PBE0": 1.203, "ωB97M-V": 1.205, "Hartree–Fock": 1.237, "MP2": 1.198, "CCSD(T)": 1.204, "ZBL": 1.403, "Kr–C": 1.389, "Molière": 1.461}, "formulas'_errors_in_%_of_r²SCAN's_distance": {"ZBL": 17.5, "Kr–C": 16.3, "Molière": 22.3}, "of_the_methods_but_Hartree–Fock": {"spread_in_%_of_r²SCAN's_distance": 1.8, "against_ZBL": "all stop the atoms closer together"}}, {"energy_eV": 100, "distance_Å": {"r²SCAN": 0.961, "LDA": 0.958, "PBE0": 0.963, "ωB97M-V": 0.964, "Hartree–Fock": 0.971, "MP2": 0.964, "CCSD(T)": 0.964, "ZBL": 1.07, "Kr–C": 1.071, "Molière": 1.15}, "formulas'_errors_in_%_of_r²SCAN's_distance": {"ZBL": 11.3, "Kr–C": 11.5, "Molière": 19.7}, "of_the_methods_but_Hartree–Fock": {"spread_in_%_of_r²SCAN's_distance": 0.7, "against_ZBL": "all stop the atoms closer together"}}, {"energy_eV": 300, "distance_Å": {"r²SCAN": 0.746, "LDA": 0.745, "PBE0": 0.746, "ωB97M-V": 0.747, "Hartree–Fock": 0.747, "ZBL": 0.807, "Kr–C": 0.811, "Molière": 0.882}, "formulas'_errors_in_%_of_r²SCAN's_distance": {"ZBL": 8.2, "Kr–C": 8.7, "Molière": 18.3}, "of_the_methods_but_Hartree–Fock": {"spread_in_%_of_r²SCAN's_distance": 0.3, "against_ZBL": "all stop the atoms closer together"}}, {"energy_eV": 1000, "distance_Å": {"r²SCAN": 0.531, "LDA": 0.531, "PBE0": 0.531, "ωB97M-V": 0.531, "Hartree–Fock": 0.531, "ZBL": 0.564, "Kr–C": 0.568, "Molière": 0.613}, "formulas'_errors_in_%_of_r²SCAN's_distance": {"ZBL": 6.1, "Kr–C": 6.8, "Molière": 15.4}, "of_the_methods_but_Hartree–Fock": {"spread_in_%_of_r²SCAN's_distance": 0.1, "against_ZBL": "all stop the atoms closer together"}}, {"energy_eV": 3000, "distance_Å": {"r²SCAN": 0.3802, "LDA": 0.3798, "PBE0": 0.3801, "ωB97M-V": 0.3802, "Hartree–Fock": 0.3802, "ZBL": 0.3849, "Kr–C": 0.3878, "Molière": 0.4037}, "formulas'_errors_in_%_of_r²SCAN's_distance": {"ZBL": 1.2, "Kr–C": 2.0, "Molière": 6.2}, "of_the_methods_but_Hartree–Fock": {"spread_in_%_of_r²SCAN's_distance": 0.1, "against_ZBL": "all stop the atoms closer together"}}]}, "momentum_transfer_cross_section": {"about": "The classical scattering integral of 1 − cos θ over the impact area, at that energy in the centre-of-mass frame, by our own quadrature. A calculated curve counts only where it's positive, so the pair's attraction is left out. The nuclear stopping is the energy that the moving atom loses to one at rest, integrated over the impact area, and so is that area times half its loss in a head-on collision. It's for the elements' mean masses, and leaves out electronic stopping.", "values": [{"energy_eV": 100, "area_Å²": {"r²SCAN": 3.35, "LDA": 3.32, "PBE0": 3.36, "ωB97M-V": 3.37, "MP2": 3.36, "CCSD(T)": 3.37, "ZBL": 4.25, "Kr–C": 4.24, "Molière": 4.83}, "formulas'_errors_in_%_of_r²SCAN's_area": {"ZBL": 26.9, "Kr–C": 26.9, "Molière": 44.2}, "nuclear_stopping": {"Ni on Cu": {"energy_in_the_laboratory_eV": 192, "eV_Å²": {"r²SCAN": 321.0, "ZBL": 408.0}}, "Cu on Ni": {"energy_in_the_laboratory_eV": 208, "eV_Å²": {"r²SCAN": 348.0, "ZBL": 442.0}}}}, {"energy_eV": 300, "area_Å²": {"r²SCAN": 2.11, "LDA": 2.1, "PBE0": 2.11, "ωB97M-V": 2.11, "ZBL": 2.49, "Kr–C": 2.51, "Molière": 2.95}, "formulas'_errors_in_%_of_r²SCAN's_area": {"ZBL": 18.1, "Kr–C": 19.3, "Molière": 40.1}, "nuclear_stopping": {"Ni on Cu": {"energy_in_the_laboratory_eV": 577, "eV_Å²": {"r²SCAN": 607.0, "ZBL": 717.0}}, "Cu on Ni": {"energy_in_the_laboratory_eV": 625, "eV_Å²": {"r²SCAN": 657.0, "ZBL": 776.0}}}}, {"energy_eV": 1000, "area_Å²": {"r²SCAN": 1.11, "LDA": 1.11, "PBE0": 1.11, "ωB97M-V": 1.11, "ZBL": 1.27, "Kr–C": 1.28, "Molière": 1.52}, "formulas'_errors_in_%_of_r²SCAN's_area": {"ZBL": 14.3, "Kr–C": 15.9, "Molière": 37.1}, "nuclear_stopping": {"Ni on Cu": {"energy_in_the_laboratory_eV": 1924, "eV_Å²": {"r²SCAN": 1060.0, "ZBL": 1220.0}}, "Cu on Ni": {"energy_in_the_laboratory_eV": 2083, "eV_Å²": {"r²SCAN": 1150.0, "ZBL": 1320.0}}}}, {"energy_eV": 3000, "area_Å²": {"r²SCAN": 0.58, "LDA": 0.579, "PBE0": 0.58, "ωB97M-V": 0.58, "ZBL": 0.621, "Kr–C": 0.631, "Molière": 0.713}, "formulas'_errors_in_%_of_r²SCAN's_area": {"ZBL": 7.0, "Kr–C": 8.7, "Molière": 22.9}, "nuclear_stopping": {"Ni on Cu": {"energy_in_the_laboratory_eV": 5771, "eV_Å²": {"r²SCAN": 1670.0, "ZBL": 1790.0}}, "Cu on Ni": {"energy_in_the_laboratory_eV": 6248, "eV_Å²": {"r²SCAN": 1810.0, "ZBL": 1940.0}}}}]}, "electronic_states": {"about": "In r²SCAN. The screening is the energy as a share of the bare nuclei's repulsion. The spin is the excess of electrons with one spin over those with the other, or 2S. Where S² is well over S(S + 1), the determinant mixes several spin states, and its spin needn't be the true ground state's. Other methods' spins are given where their lowest configuration's differs. A dipole is positive if the second atom's end is. The next configuration's energy is over the lowest's, and is given only where one that was run lies within 1 eV. It has to differ in its numbers of σ, π, δ or φ electrons, or of doubly filled orbitals.", "values": [{"distance_Å": 0.25, "screening": 0.183, "electrons": "23 σ, 24 π, 10 δ", "spin": 3, "S²": 3.76, "highest_filled_level_eV": -5.91, "dipole_D": -0.14, "starts_tried": 19}, {"distance_Å": 0.3, "screening": 0.142, "electrons": "25 σ, 24 π, 8 δ", "spin": 1, "S²": 0.75, "highest_filled_level_eV": -4.52, "dipole_D": -0.29, "next_configuration_eV": 0.58, "starts_tried": 12}, {"distance_Å": 0.35, "screening": 0.113, "electrons": "25 σ, 24 π, 8 δ", "spin": 1, "S²": 0.75, "highest_filled_level_eV": -5.36, "dipole_D": -0.58, "starts_tried": 7}, {"distance_Å": 0.4, "screening": 0.0881, "electrons": "25 σ, 24 π, 8 δ", "spin": 1, "S²": 0.76, "highest_filled_level_eV": -6.2, "dipole_D": -0.25, "starts_tried": 6}, {"distance_Å": 0.45, "screening": 0.0677, "electrons": "25 σ, 24 π, 8 δ", "spin": 1, "S²": 0.76, "highest_filled_level_eV": -6.5, "dipole_D": -0.32, "starts_tried": 6}, {"distance_Å": 0.5, "screening": 0.0527, "electrons": "25 σ, 24 π, 8 δ", "spin": 1, "S²": 0.76, "highest_filled_level_eV": -6.65, "dipole_D": -0.34, "starts_tried": 6}, {"distance_Å": 0.6, "screening": 0.0335, "electrons": "25 σ, 24 π, 8 δ", "spin": 1, "S²": 0.76, "highest_filled_level_eV": -6.71, "dipole_D": -0.4, "starts_tried": 7}, {"distance_Å": 0.7, "screening": 0.0227, "electrons": "25 σ, 24 π, 8 δ", "spin": 1, "S²": 0.76, "highest_filled_level_eV": -6.73, "dipole_D": -0.73, "next_configuration_eV": 0.97, "starts_tried": 14}, {"distance_Å": 0.8, "screening": 0.0156, "electrons": "25 σ, 24 π, 8 δ", "spin": 5, "S²": 8.75, "highest_filled_level_eV": -5.88, "dipole_D": 0.04, "starts_tried": 15}, {"distance_Å": 0.9, "screening": 0.0106, "electrons": "24 σ, 25 π, 8 δ", "spin": 3, "S²": 3.79, "highest_filled_level_eV": -4.79, "dipole_D": -0.79, "spin_in_other_methods": {"LDA": 1, "Hartree–Fock": 5, "MP2": 5}, "next_configuration_eV": 0.01, "starts_tried": 19}, {"distance_Å": 1.0, "screening": 0.007, "electrons": "25 σ, 24 π, 8 δ", "spin": 1, "S²": 1.04, "highest_filled_level_eV": -4.23, "dipole_D": -0.97, "spin_in_other_methods": {"Hartree–Fock": 3}, "next_configuration_eV": 0.01, "starts_tried": 17}, {"distance_Å": 1.1, "screening": 0.00459, "electrons": "25 σ, 24 π, 8 δ", "spin": 1, "S²": 0.77, "highest_filled_level_eV": -4.01, "dipole_D": -0.45, "next_configuration_eV": 0.35, "starts_tried": 16}, {"distance_Å": 1.2, "screening": 0.00299, "electrons": "25 σ, 24 π, 8 δ", "spin": 1, "S²": 0.76, "highest_filled_level_eV": -3.81, "dipole_D": -0.62, "spin_in_other_methods": {"Hartree–Fock": 3}, "next_configuration_eV": 0.97, "starts_tried": 14}, {"distance_Å": 1.3, "screening": 0.0019, "electrons": "25 σ, 24 π, 8 δ", "spin": 1, "S²": 0.76, "highest_filled_level_eV": -3.77, "dipole_D": -0.77, "spin_in_other_methods": {"Hartree–Fock": 3}, "next_configuration_eV": 0.76, "starts_tried": 14}, {"distance_Å": 1.4, "screening": 0.00115, "electrons": "25 σ, 24 π, 8 δ", "spin": 1, "S²": 0.76, "highest_filled_level_eV": -3.76, "dipole_D": -0.72, "spin_in_other_methods": {"Hartree–Fock": 3}, "next_configuration_eV": 0.58, "starts_tried": 14}, {"distance_Å": 1.5, "screening": 0.000638, "electrons": "25 σ, 24 π, 8 δ", "spin": 1, "S²": 0.75, "highest_filled_level_eV": -3.84, "dipole_D": -0.63, "spin_in_other_methods": {"Hartree–Fock": 3}, "next_configuration_eV": 0.39, "starts_tried": 18}, {"distance_Å": 1.6, "screening": 0.000287, "electrons": "25 σ, 24 π, 8 δ", "spin": 1, "S²": 0.76, "highest_filled_level_eV": -3.64, "dipole_D": -0.56, "spin_in_other_methods": {"Hartree–Fock": 3}, "next_configuration_eV": 0.25, "starts_tried": 19}, {"distance_Å": 1.8, "screening": -0.000118, "electrons": "25 σ, 24 π, 8 δ", "spin": 1, "S²": 0.76, "highest_filled_level_eV": -3.43, "dipole_D": -0.5, "spin_in_other_methods": {"Hartree–Fock": 3}, "next_configuration_eV": 0.09, "starts_tried": 19}, {"distance_Å": 2.0, "screening": -0.000314, "electrons": "26 σ, 24 π, 7 δ", "spin": 1, "S²": 0.81, "highest_filled_level_eV": -3.81, "dipole_D": -0.08, "spin_in_other_methods": {"Hartree–Fock": 3}, "next_configuration_eV": 0.09, "starts_tried": 19}]}, "convergence_with_the_basis": [{"distance_Å": 0.4, "r²SCAN_eV": {"double_zeta": 2627.5, "triple_zeta": 2574.4, "quadruple_zeta": 2571.1}, "triple_over_quadruple_in_%": 0.1}, {"distance_Å": 0.8, "r²SCAN_eV": {"double_zeta": 232.1, "triple_zeta": 228.4, "quadruple_zeta": 228.2}, "triple_over_quadruple_in_%": 0.1}, {"distance_Å": 1.2, "r²SCAN_eV": {"double_zeta": 29.52, "triple_zeta": 29.15, "quadruple_zeta": 29.12}, "triple_over_quadruple_in_%": 0.1}, {"distance_Å": 1.6, "r²SCAN_eV": {"double_zeta": 2.138, "triple_zeta": 2.096, "quadruple_zeta": 2.092}, "triple_over_quadruple_in_%": 0.2}], "against_VASP": {"about": "How close VASP's PAW files can come. These are other runs than those above: r²SCAN without spin and with Fermi smearing of 0.3 eV, for the pair and its atoms, so that both codes treat spin and occupations alike. The values are free energies. VASP had its PBE-made files, a cubic box of 11 Å and the stated cutoff. Its error is against PySCF with all electrons, and includes those of its frozen cores, its overlapping spheres, its cutoff and its box, and that of PySCF's basis. The box's reached 3.5% in tests with Cs, at 3 eV. VASP's error is given as a percentage only where the all-electron repulsion is over 3 eV. A null is a run that didn't converge or finish, as VASP's may not where its spheres overlap far.", "values": [{"distance_Å": 0.9, "all_electrons_eV": 136.8, "VASP_eV": {"Ni and Cu at 400 eV": 35.59, "Ni_pv and Cu_pv at 400 eV": 140.8, "Ni_sv_GW and Cu_sv_GW at 900 eV": 170.2}, "error_in_%": {"Ni and Cu at 400 eV": -74.0, "Ni_pv and Cu_pv at 400 eV": 2.9, "Ni_sv_GW and Cu_sv_GW at 900 eV": 24.4}}, {"distance_Å": 1.0, "all_electrons_eV": 81.15, "VASP_eV": {"Ni and Cu at 400 eV": 21.57, "Ni_pv and Cu_pv at 400 eV": 79.44, "Ni_sv_GW and Cu_sv_GW at 900 eV": 91.36}, "error_in_%": {"Ni and Cu at 400 eV": -73.4, "Ni_pv and Cu_pv at 400 eV": -2.1, "Ni_sv_GW and Cu_sv_GW at 900 eV": 12.6}}, {"distance_Å": 1.1, "all_electrons_eV": 48.32, "VASP_eV": {"Ni and Cu at 400 eV": 15.79, "Ni_pv and Cu_pv at 400 eV": 47.31, "Ni_sv_GW and Cu_sv_GW at 900 eV": 51.01}, "error_in_%": {"Ni and Cu at 400 eV": -67.3, "Ni_pv and Cu_pv at 400 eV": -2.1, "Ni_sv_GW and Cu_sv_GW at 900 eV": 5.6}}, {"distance_Å": 1.2, "all_electrons_eV": 28.78, "VASP_eV": {"Ni and Cu at 400 eV": 12.35, "Ni_pv and Cu_pv at 400 eV": 28.88, "Ni_sv_GW and Cu_sv_GW at 900 eV": 29.25}, "error_in_%": {"Ni and Cu at 400 eV": -57.1, "Ni_pv and Cu_pv at 400 eV": 0.4, "Ni_sv_GW and Cu_sv_GW at 900 eV": 1.6}}, {"distance_Å": 1.3, "all_electrons_eV": 16.81, "VASP_eV": {"Ni and Cu at 400 eV": 9.332, "Ni_pv and Cu_pv at 400 eV": 17.4, "Ni_sv_GW and Cu_sv_GW at 900 eV": 16.88}, "error_in_%": {"Ni and Cu at 400 eV": -44.5, "Ni_pv and Cu_pv at 400 eV": 3.5, "Ni_sv_GW and Cu_sv_GW at 900 eV": 0.4}}, {"distance_Å": 1.4, "all_electrons_eV": 9.375, "VASP_eV": {"Ni and Cu at 400 eV": 6.381, "Ni_pv and Cu_pv at 400 eV": 9.873, "Ni_sv_GW and Cu_sv_GW at 900 eV": 9.452}, "error_in_%": {"Ni and Cu at 400 eV": -31.9, "Ni_pv and Cu_pv at 400 eV": 5.3, "Ni_sv_GW and Cu_sv_GW at 900 eV": 0.8}}, {"distance_Å": 1.5, "all_electrons_eV": 4.703, "VASP_eV": {"Ni and Cu at 400 eV": 3.719, "Ni_pv and Cu_pv at 400 eV": 5.014, "Ni_sv_GW and Cu_sv_GW at 900 eV": 4.784}, "error_in_%": {"Ni and Cu at 400 eV": -20.9, "Ni_pv and Cu_pv at 400 eV": 6.6, "Ni_sv_GW and Cu_sv_GW at 900 eV": 1.7}}, {"distance_Å": 1.6, "all_electrons_eV": 1.756, "VASP_eV": {"Ni and Cu at 400 eV": 1.534, "Ni_pv and Cu_pv at 400 eV": 1.918, "Ni_sv_GW and Cu_sv_GW at 900 eV": 1.81}}, {"distance_Å": 1.8, "all_electrons_eV": -1.205, "VASP_eV": {"Ni and Cu at 400 eV": -1.159, "Ni_pv and Cu_pv at 400 eV": -1.155, "Ni_sv_GW and Cu_sv_GW at 900 eV": -1.183}}, {"distance_Å": 2.0, "all_electrons_eV": -2.195, "VASP_eV": {"Ni and Cu at 400 eV": -2.153, "Ni_pv and Cu_pv at 400 eV": -2.172, "Ni_sv_GW and Cu_sv_GW at 900 eV": -2.18}}, {"distance_Å": 2.2, "all_electrons_eV": -2.353, "VASP_eV": {"Ni and Cu at 400 eV": -2.317, "Ni_pv and Cu_pv at 400 eV": -2.328, "Ni_sv_GW and Cu_sv_GW at 900 eV": -2.338}}]}, "notes_on_the_results": {"doubts": ["The free Ni atom was run several times, for different pairs, and ended in determinants within 0.001 eV of each other, which differ in how its open shell is filled. Their highest filled levels run from -5.02 to -4.99 eV, so that level is unsure by 0.6%.", "At 1.2 Å a coupled-cluster amplitude is over 0.25, so one determinant describes the pair poorly, and MP2 and CCSD(T) are less sure there."]}, "run_times": ["a free atom's levels in PySCF, in r²SCAN and then Hartree–Fock, to choose its frozen core, 2 runs (1 atoms): 3 to 14 s each on 16 vCPUs (AMD EPYC).", "all-electron runs of a free atom in PySCF: a search of its configurations in r²SCAN, and then LDA, PBE0, ωB97M-V, Hartree–Fock, MP2 and CCSD(T), 2 runs (1 atoms): 24 to 80 s each on 16 vCPUs (AMD EPYC).", "all-electron runs of the pair at each distance in PySCF: a search of its configurations in r²SCAN, and then LDA, PBE0, ωB97M-V, Hartree–Fock, MP2 and CCSD(T) (2 atoms): 2,972 s on 32 vCPUs (Intel Xeon).", "a search of the pair's configurations, in all-electron Hartree–Fock in PySCF (2 atoms): 1,576 s on 16 vCPUs (AMD EPYC).", "all-electron runs of a free atom in PySCF, from each high-spin filling of its s and d orbitals: r²SCAN, LDA, PBE0, ωB97M-V, Hartree–Fock, MP2 and CCSD(T), 2 runs (1 atoms): 27 to 100 s each on 16 vCPUs (AMD EPYC).", "all-electron r²SCAN single points without spin in PySCF, of the pair and its atoms (2 atoms): 99 s on 16 vCPUs (AMD EPYC)."]}